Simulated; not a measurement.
{"formula": "RbAl2Br8", "space_group": "C2/m", "property": "plasma frequency and Fermi velocity", "method": {"name": "r²SCAN+rVV10", "program": "The DFT code and BoltzTraP2 26.3.1", "known_error": "In our tests on 28 metals, its plasma frequencies missed the measured ones by 13% in the median and were mostly too high, most of all in the magnets Fe and FeSn, at 1.7 and 2.6 times the measured."}, "notes": ["BoltzTraP2 interpolated the bands from 440 irreducible k-points. The sums over the Fermi surface are at 300 K, without spin–orbit coupling. The plasma frequency is Drude's, unscreened. All electrons are taken to have one mean free path λ, which isn't calculated. Correlations that make electrons heavier are left out."], "caution": "Some of these results are doubtful; see the notes after them.", "structure": {"cell": {"a": 13.736, "b": 6.607, "c": 8.835, "beta": 111.85}, "sites": [["Rb", "2a", 0, 0, 0], ["Al", "4i", 0.204, 0, 0.6718], ["Br", "4i", 0.1828, 0, 0.4029], ["Br", "4i", 0.377, 0, 0.8417], ["Br", "8j", 0.1096, 0.2566, 0.7373]], "relaxed_in": "r²SCAN+rVV10", "starting_structure": "a calculated one from the Alexandria database"}, "values": {"plasma_frequency_eV": 1.91, "rms_fermi_velocity_1e5_m_per_s": 4.03, "resistivity_times_mean_free_path_1e-16_ohm_m2": 54.5, "lowest_plasma_frequency_eV": 0.04, "highest_plasma_frequency_eV": 3.31, "resistivity_times_mean_free_path_along_best_axis_1e-16_ohm_m2": 18.2, "resistivity_times_mean_free_path_along_worst_axis_1e-16_ohm_m2": null}, "ground_state": {"method": "r²SCAN+rVV10", "program": "dft", "energy_above_hull_meV_per_atom": 82, "magnetic_order": "none", "kind_of_order_is_decided_in_this_method": false}, "notes_on_the_results": {"notes": ["The plasma frequency is 3.31 eV along b, 0.13 at 2° from a and 0.04 at 2° from the normal to the ab plane, with a root mean square of 1.91. On their own k-mesh, these sums have 0.29 states per eV and atom at the Fermi level.", "The resistivity times λ is 18.2 × 10⁻¹⁶ Ω m² along b, 10000 at 2° from a and 89000 at 2° from the normal to the ab plane, with a harmonic mean of 54.5. A product of over 999 isn't given as a value, since it is only rough, and the k-mesh's noise can make it far too low.", "A plasma frequency under 0.2 eV may be mostly the k-mesh's noise.", "Its free electrons move almost only along one direction. Such a metal often opens a gap by a Peierls distortion, which needs a larger cell or less symmetry than the relaxation allows.", "The remaining notes are on the crystal's structure and ground state.", "The crystal's relaxation moved far from the starting structure.", "The crystal's strongest bonds, judged by their lengths, formed chains before its relaxation, and now form a three-dimensional network.", "The magnetic order is undecided, since the lowest states are too close to rank with confidence.", "The ground state's Fermi level lies about 0.2 eV below a gap of about 4.4 eV, with 1 hole between them for every 11 atoms.", "In our runs, under 1% of the halogen-rich crystals that began from a measured structure were metals without moments. So the real crystal may distort, split its valences or take moments, and have a gap, though HSE06 seldom opened one in such a metal's own structure."]}, "run_times": {"this_property": ["r²SCAN+rVV10 single point with band energies, 5 runs (11 atoms, 135 k-points): from 10 s (bands at 72 k-points) to 45 s (bands at 157 k-points) on 16 vCPUs (Intel Xeon), summing to 2.3 min.", "BoltzTraP2, band interpolation and Boltzmann transport, 3 runs (11 atoms, 5 bands): from 2 s (72 irreducible k-points) to 3 s (440 irreducible k-points) on 4 vCPUs (AMD EPYC), summing to 7 s.", "Together these used 37 vCPU-minutes."]}}